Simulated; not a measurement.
{"formula": "CePd2As2", "space_group": "I4/mmm", "property": "surface energy and work function", "of": {"face": "(1 0 3)", "termination": "Pd, with As at 0.29 Å beneath it as cut"}, "method": {"name": "r²SCAN on a slab", "program": "dft", "known_error": "In our r²SCAN tests on four faces of Fe and Ni, work functions were 0.25 to 1.0 eV too low, and Fe's mean surface energy matched measurement; other magnets' are untested."}, "notes": ["The slab was started in the crystal's magnetic order, and no other was tried at the face.", "Its f electrons can settle in other orbitals than the crystal's, which isn't checked directly. In our tests that moved a metal's surface energy by about 0.1 J/m², and made an oxide's far too high.", "The surface stress is rough: in our test on one face of a metal, it went from 0.8 to 1.9 N/m with the mesh and the thickness.", "The moments are sizes, for each element's outermost atoms, however deep those lie. Each is within a sphere whose radius is about 0.4 of its atom's shortest bond, so a change in that bond at the face changes the value by that alone.", "The slab is bare and stoichiometric. A learned potential (PET-OMat) chose its cut and starting positions, from which r²SCAN relaxed it, with its middle held. A reconstruction may have been missed, and no other thickness was tried.", "The remaining notes are on the crystal's structure and ground state.", "A real form can lie above another if it is made at high pressure or temperature. DFT can also misrank two forms, as r²SCAN puts rutile above anatase, and hcp Co above bcc.", "r²SCAN leaves the 4f electron of trivalent Ce at the Fermi level, which can make an insulator a metal. A partly filled 4f shell has several states in r²SCAN, and a calculation can end in one that is up to 0.1 eV per atom above the lowest.", "r²SCAN can give a metal moments that are too large, or that the real one lacks, and can choose the wrong order."], "caution": "Some of these results are doubtful; see the notes after them.", "structure": {"cell": {"a": 4.273, "c": 10.521}, "sites": [["Ce", "2a", 0, 0, 0], ["Pd", "4d", 0, 0.5, 0.25], ["As", "4e", 0, 0, 0.3812]], "relaxed_in": "r²SCAN", "starting_structure": "a calculated one from the Materials Project", "slab": {"atoms": 20, "thickness_A": 10.8, "surface_cell": {"a": 4.27, "b": 8.56, "gamma": 104.4}}}, "values": {"surface_energy_J_per_m2": 0.68, "work_function_eV": 3.91, "tensile_surface_stress_averaged_over_directions_N_per_m": 1.1, "outer_atoms_move_out_from_slab_middle_A": {"Pd": -0.6}, "moment_within_spheres_of_topmost_atoms_μB": {"Ce": 0.96}, "their_moment_within_spheres_in_the_crystal_μB": {"Ce": 0.94}}, "ground_state": {"method": "r²SCAN", "program": "dft", "energy_above_hull_meV_per_atom": 28, "magnetic_order": "ferromagnetic", "kind_of_order_is_decided_in_this_method": false}, "notes_on_the_results": {"notes": ["Those differ slightly, which adds to the error of any difference between the runs, and can by itself fail a check.", "The cut breaks 16.9 Ce–Pd (3.39 Å), 11.3 Ce–As (3.27 Å), 5.6 Pd–As (2.54 Å), 5.6 Pd–Pd (3.02 Å) and 2.8 As–As (2.50 Å) bonds per nm², for the two new faces together.", "The remaining notes are on the crystal's structure and ground state.", "Another structure of this formula, one built by analogy with a form of CeNi₂As₂, in space group P4/nmm, lies 24 meV per atom below the crystal.", "The magnetic order is undecided, since the lowest states are too close to rank with confidence.", "The magnetic order is in doubt, since the runs that ranked the orders may have filled the orbitals differently."]}, "run_times": {"this_property": ["The learned potential PET-OMat, first guess at the structure, which DFT may not use (5 atoms): 7 s on 4 vCPUs (AMD EPYC).", "The learned potential PET-OMat, screening and relaxations of candidate slabs, 3 runs (at most 96 atoms): from 30 s (1 face) to 3.4 min (13 faces) on 16 vCPUs (AMD EPYC), summing to 4.9 min.", "r²SCAN relaxation in a fixed cell, 2 runs (20 atoms, spin-polarised, cell with vacuum): 99 s (36 k-points, 5 steps) and 4.3 min (45 k-points, 6 steps) on 16 vCPUs (Intel Xeon).", "r²SCAN single point, 3 runs (spin-polarised): from 89 s (20 atoms, 81 k-points, cell with vacuum) to 6.5 min (5 atoms, 2,184 k-points) on 16 vCPUs (Intel Xeon), summing to 11 min.", "r²SCAN relaxation in a fixed cell, 3 runs (spin-polarised, cell with vacuum): from 7.3 min (20 atoms, 36 k-points, 5 steps) to 32 min (15 atoms, 81 k-points, 6 steps) on 16 vCPUs (Intel Xeon), summing to 56 min.", "r²SCAN single point (20 atoms, 81 k-points, spin-polarised, cell with vacuum): 3.2 min on 16 vCPUs (Intel Xeon).", "r²SCAN single point, 4 runs (spin-polarised): from 14 min (15 atoms, 169 k-points, cell with vacuum) to 23 min (10 atoms, 1,053 k-points) on 32 vCPUs (Intel Xeon), summing to 69 min.", "r²SCAN single point, with its SCF unconverged, 3 runs (spin-polarised): from 8.8 min (5 atoms, 2,873 k-points) to 13 min (15 atoms, 169 k-points, cell with vacuum) on 16 vCPUs (Intel Xeon), summing to 32 min.", "Together these used 67 vCPU-hours.", "These runs were for 5 cuts of its faces together."]}}